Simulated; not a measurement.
{"formula": "La3Ag3Bi4", "space_group": "I-43d", "property": "effective masses", "method": {"name": "r²SCAN+rVV10 without spin–orbit coupling or phonons, as the bare bands' conductivity masses, averaged over each edge's carriers at 300 K", "program": "The DFT code and BoltzTraP2 26.3.1", "known_error": "Without spin–orbit coupling, masses in compounds of Tl, Pb, Bi, Po or At can be far off, and in our tests on two lead chalcogenides were about four times the measured ones or more."}, "notes": ["The distance to the next band is the least at one k-point, among the states within 0.1 eV of the edge.", "Spin–orbit coupling on its heavy atoms can change the masses markedly.", "Spin–orbit coupling splits a degenerate valence top, and in our tests on nine cubic crystals made the holes' density-of-states mass 1.8 times lighter.", "Coordinates of k are in the reciprocal axes of the conventional cell.", "The remaining notes are on the crystal's structure and ground state.", "The ground state's band edges weren't searched for again with spin–orbit coupling, so its gap with that may be too wide. The ground state's two gaps alone don't show whether spin–orbit coupling has inverted the bands.", "With spin–orbit coupling a gap in r²SCAN+rVV10 is usually too narrow, unless the bands are inverted, so it needn't be nearer the real one than the gap without."], "caution": "Some of these results are doubtful; see the notes after them.", "structure": {"cell": {"a": 10.351}, "sites": [["La", "12a", 0.375, 0, 0.25], ["Ag", "12b", 0.875, 0, 0.25], ["Bi", "16c", 0.085, 0.085, 0.085]], "relaxed_in": "r²SCAN+rVV10", "starting_structure": "a calculated one from the Alexandria database"}, "values": {"electron_mass_mₑ": 0.35, "electron_density_of_states_mass_mₑ": 0.53, "effective_density_of_conduction_states_at_300_K_per_cm3": 9.6e+18, "conduction_bottom_at": "Γ", "distance_to_the_next_conduction_band_eV": 0.0, "hole_mass_mₑ": 0.99, "hole_density_of_states_mass_mₑ": 5.1, "effective_density_of_valence_states_at_300_K_per_cm3": 2.9e+20, "valence_top_at": "near k = (0.34, 0, 0)", "distance_to_the_next_valence_band_eV": 0.0}, "ground_state": {"method": "r²SCAN+rVV10", "program": "dft", "energy_above_hull_meV_per_atom": 38, "magnetic_order": "none"}, "notes_on_the_results": {"notes": ["Two bands meet at the conduction bottom, to within 5 meV.", "Two bands meet at the valence top, to within 5 meV.", "Spin–orbit coupling may invert these bands, which would make these masses false.", "The remaining notes are on the crystal's structure and ground state.", "At its size, the gap in r²SCAN+rVV10 is typically 20 to 40% too narrow, by our tests, and can be under half the real one."]}, "run_times": {"this_property": ["r²SCAN+rVV10 single point with band energies, 6 runs (20 atoms, 4×4×4 k-mesh): from 14 s (bands at 10 k-points) to 4.3 min (bands at 320 k-points) on 16 vCPUs (AMD EPYC), summing to 13 min.", "r²SCAN+rVV10 single point with band energies (20 atoms, 4×4×4 k-mesh, bands at 1 k-point): 20 s on 4 vCPUs (AMD EPYC).", "BoltzTraP2, band interpolation and Boltzmann transport (20 atoms, 7 bands, 488 irreducible k-points): 7 s on 4 vCPUs (Intel Xeon).", "Together these used 3.4 vCPU-hours."]}}